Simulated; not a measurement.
{"formula": "CaPd2Al5", "space_group": "Immm", "property": "electric field gradients and quadrupole couplings", "method": {"name": "r²SCAN", "program": "our DFT code", "known_error": "In our tests on 74 crystals, 83 quadrupole couplings of various elements lay typically 10% from the measured ones, and within 25% four times in five, though small ones can be far off."}, "notes": ["The gradients are for atoms at rest. Vzz is the tensor's principal value of largest size. A coupling is the size of eQVzz/h, for the isotope's tabulated quadrupole moment Q (Stone, IAEA, INDC(NDS)-0833, 2021). A site's number counts its element's sites in the structure's order.", "The gradient at Pd is what is left of large parts that cancel. In our repeats of gradients over 0.3 × 10²¹ V/m² that passed our other checks, our DFT code's and VASP's sizes differed by over a quarter at 3 of 36 sites of Pd and 12 of 55 of Pt."], "caution": "Some of these results are doubtful; see the notes after them.", "structure": {"cell": {"a": 4.01, "b": 7.363, "c": 9.846}, "sites": [["Ca", "2a", 0, 0, 0], ["Pd", "4j", 0.5, 0, 0.2552], ["Al", "2d", 0.5, 0, 0.5], ["Al", "8l", 0, 0.1887, 0.3492]], "relaxed_in": "r²SCAN", "starting_structure": "a calculated one from the Open Quantum Materials Database"}, "values": {"sites": {"Ca": {"Vzz_1e21_V_per_m2": 2.97, "asymmetry": 0.15, "isotope": "43Ca", "quadrupole_coupling_size_MHz": 2.93, "highest_NQR_line_MHz": 0.626}, "Pd": {"Vzz_1e21_V_per_m2": -1.92, "asymmetry": 0.45, "isotope": "105Pd", "quadrupole_coupling_size_MHz": 30.6, "highest_NQR_line_MHz": 8.85}, "Al1": {"Vzz_1e21_V_per_m2": -3.94, "asymmetry": 0.36, "Vzz_axis": "along c (towards a neighbouring Pd)", "isotope": "27Al", "quadrupole_coupling_size_MHz": 14.0, "highest_NQR_line_MHz": 4.09}, "Al2": {"Vzz_1e21_V_per_m2": -1.64, "asymmetry": 0.55, "Vzz_axis": "along b (towards a neighbouring Al)", "isotope": "27Al", "quadrupole_coupling_size_MHz": 5.81, "highest_NQR_line_MHz": 1.66}}}, "ground_state": {"method": "r²SCAN", "program": "our DFT code", "energy_above_hull_meV_per_atom": 45, "magnetic_order": "none"}, "notes_on_the_results": {"notes": ["By Löwdin's projections, Al1's p orbital along the axis of Vzz holds 0.85 electrons, and the two across it 0.67 each on average; Al2's p orbital along the axis of Vzz holds 0.80 electrons, and the two across it 0.72 each on average. These counts move charge from anions to cations, so they compare only between sites with like neighbours, and to about 0.03 electron. In our tests an imbalance of under 0.2 electron followed the gradient poorly.", "At Ca and Pd, a coarser mesh of k-points may change the gradient by up to a quarter, or by 0.04 × 10²¹ V/m² where it is small."]}, "run_times": {"this_property": ["Our DFT code, r²SCAN single point with electric field gradients, 2 runs (8 atoms): 7 s (1,536 k-points) and 12 s (2,880 k-points) on 16 vCPUs (AMD EPYC).", "Our DFT code, r²SCAN single point (8 atoms, 576 k-points): 15 s on 4 vCPUs (AMD EPYC).", "Together these used 6.1 vCPU-minutes."]}}